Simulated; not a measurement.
{"formula": "LiH2PO4", "space_group": "Pna2_1", "property": "quasiparticle band gap", "method": {"name": "G₀W₀ from r²SCAN, without phonons or spin–orbit coupling", "program": "dft", "known_error": "In our tests on 11 crystals to which it gave over 7 eV, G₀W₀ from r²SCAN missed the measured band gap by 0.45 eV on average and by up to 0.9, and was too wide in all five oxides and too narrow in three of four fluorides."}, "notes": ["Excitons absorb light below this gap: by some tens of meV in a covalent semiconductor, by up to several tenths of an eV in an oxide, and by 1 to 4 eV where molecular ions or separate groups, such as NO₂⁻ or VO₄³⁻, hold them.", "The DFT code gives the quasiparticle levels, and our own scripts extrapolate them in plane waves and k-points and interpolate them onto a denser mesh of k-points.", "Coordinates of k are in the reciprocal axes of the conventional cell."], "caution": "Some of these results are doubtful; see the notes after them.", "structure": {"cell": {"a": 6.249, "b": 7.606, "c": 6.862}, "sites": [["Li", "4a", 0.0128, 0.2299, 0], ["H", "4a", -0.0217, 0.1055, 0.5627], ["H", "4a", 0.0452, 0.6415, 0.8859], ["P", "4a", 0.2022, 0.571, 0.1732], ["O", "4a", 0.0667, 0.4087, 0.1936], ["O", "4a", 0.0695, 0.004, 0.5994], ["O", "4a", 0.1154, 0.6951, 0.0057], ["O", "4a", 0.2293, 0.6854, 0.3495]], "relaxed_in": "r²SCAN", "starting_structure": "a measured one from the Crystallography Open Database"}, "values": {"band_gap_eV": 9.57, "gap_type": "direct, or nearly so", "valence_top_at": "Γ", "conduction_bottom_at": "Γ", "least_direct_gap_eV": 9.57, "numerical_error_eV": 0.11, "quasiparticle_weight_at_valence_top": 0.82, "quasiparticle_weight_at_conduction_bottom": 0.88, "gap_between_the_same_states_in_r²SCAN_eV": 6.35, "gap_between_the_same_states_with_bare_exchange_eV": 15.9}, "ground_state": {"method": "r²SCAN", "program": "dft", "energy_above_hull_meV_per_atom": 0, "band_gap_eV": 6.35, "magnetic_order": "none"}, "notes_on_the_results": {"notes": ["Other k-points, in another valley or along a flat band, lie so near an edge in energy that whether the gap is direct is too close to tell. Taken at face value, the valence band is 0.02 eV lower at the zone-boundary point k = (0.5, 0, 0) than at Γ.", "On 16 k-points, with the screening and the empty bands cut off at 100 eV, G₀W₀'s gap is an unconverged 8.88 eV. Extrapolating the mesh, from 8 and 16 points, changes that by −0.01 eV. Extrapolating the basis, by runs with harder PAW files and cutoffs of up to 260 eV on a coarser mesh, and by a remainder that is fitted to higher cutoffs in small cells, changes it by +0.70 eV. The numerical error is about ±0.11 eV, mostly from the basis.", "Leaving out phonons usually makes so wide a gap wider than the real one, but G₀W₀ itself can fall short here, and the two errors then partly cancel: against measured gaps with the phonons' narrowing removed, G₀W₀ from r²SCAN was 0.3 eV too narrow in MgO and 0.9 in LiF."]}, "run_times": {"this_property": ["G₀W₀@r²SCAN quasiparticle energies with their ground state, 4 runs (32 atoms): from 21 s (2 k-points, 809 bands, 100 eV screening cutoff) to 1.7 min (2 k-points, 1,638 bands, 165 eV screening cutoff) on 4 vCPUs (Intel Xeon), summing to 4.1 min.", "G₀W₀@r²SCAN quasiparticle energies with their ground state, 2 runs (32 atoms): 26 s (16 k-points, 809 bands, 100 eV screening cutoff) and 65 s (2 k-points, 3,173 bands, 260 eV screening cutoff) on 16 vCPUs.", "r²SCAN single point with band energies (32 atoms, 36 k-points, bands at 2 k-points): 21 s on 4 vCPUs (Intel Xeon).", "Together these used 42 vCPU-minutes."]}}